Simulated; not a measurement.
{"formula": "CsNBr", "space_group": "P-3m1", "property": "electric field gradients and quadrupole couplings", "method": {"name": "r²SCAN+rVV10", "program": "dft", "known_error": "In our tests on 74 crystals, 83 quadrupole couplings of various elements lay typically 10% from the measured ones, and within 25% four times in five, though small ones can be far off."}, "notes": ["The gradients are for atoms at rest. Vzz is the tensor's principal value of largest size. A coupling is the size of eQVzz/h, for the isotope's tabulated quadrupole moment Q (Stone, IAEA, INDC(NDS)-0833, 2021).", "The remaining notes are on the crystal's structure and ground state.", "The gap in r²SCAN+rVV10 is typically 20 to 30% too narrow, by our tests."], "values": {"sites": {"Cs": {"Vzz_1e21_V_per_m2": -1.92, "asymmetry": 0.0, "isotope": "133Cs", "quadrupole_coupling_size_MHz": 0.16, "highest_NQR_line_MHz": 0.034}, "N": {"Vzz_1e21_V_per_m2": -11.4, "asymmetry": 0.0, "isotope": "14N", "quadrupole_coupling_size_MHz": 5.64, "highest_NQR_line_MHz": 4.23}, "Br": {"Vzz_1e21_V_per_m2": 0.54, "asymmetry": 0.0, "Vzz_axis": "along c (towards a neighbouring Cs)", "isotope": "79Br", "quadrupole_coupling_size_MHz": 4.01, "highest_NQR_line_MHz": 2.01}}}, "structure": {"cell": {"a": 6.145, "c": 7.174}, "sites": [["Cs", "2d", "1/3", "2/3", 0.2446], ["N", "2c", 0, 0, 0.4237], ["Br", "2d", "1/3", "2/3", 0.7446]], "relaxed_in": "r²SCAN+rVV10", "starting_structure": "a calculated one from the Open Quantum Materials Database"}, "ground_state": {"method": "r²SCAN+rVV10", "program": "dft", "energy_above_hull_meV_per_atom": 61, "magnetic_order": "none"}, "notes_on_the_results": {"notes": ["By Löwdin's projections, Br's p orbital along the axis of Vzz holds 1.82 electrons, and the two across it 1.83 each on average. These counts move charge from anions to cations, so they compare only between sites with like neighbours, and to about 0.03 electron. In our tests an imbalance of under 0.2 electron followed the gradient poorly.", "The remaining notes are on the crystal's structure and ground state.", "The crystal's relaxation began in space group C2/m with 6 atoms in the primitive cell, and ended within 0.03 Å of the higher symmetry of space group P-3m1."]}, "run_times": {"this_property": ["r²SCAN+rVV10 single point with electric field gradients (6 atoms, 180 k-points): 24 s on 4 vCPUs (Intel Xeon).", "r²SCAN+rVV10 single point (6 atoms, 180 k-points): 28 s on 4 vCPUs (Intel Xeon).", "Together these used 3.5 vCPU-minutes."]}}